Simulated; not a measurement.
{"formula": "Cs2Al2Si3O10", "space_group": "Fdd2", "property": "second-order optical susceptibility", "method": {"name": "r²SCAN perturbation theory to third order, for the electrons at low frequency with the ions held", "program": "The DFT code, with our own scripts for the figures over directions", "known_error": "In our tests on 17 crystals with gaps over 1.5 eV in r²SCAN, a main entry was typically 15% from the one measured with infrared light and at worst 3 times it, in NaNO₂, and small entries were far rougher."}, "notes": ["The response has local fields but no excitons, and keeps r²SCAN's own gap, which is about 5.6 eV on its k-mesh, though a mesh can miss the band edges.", "d is half of χ⁽²⁾, in Voigt's notation with x, y and z along a, b and c. Symmetry, and Kleinman's at low frequency, gives the entries that aren't listed, and all change sign in the inverted crystal.", "A powder's d is Kurtz and Perry's root mean square over orientations, which ignores phase matching. The largest d is a size, without its sign.", "Miller's ratio is the powder's d over the cube of the mean linear susceptibility.", "The remaining notes are on the crystal's structure and ground state.", "The gap in r²SCAN is typically 20 to 30% too narrow, by our tests."], "values": {"powder_d_pm_per_V": 0.13, "largest_d_with_pump_and_harmonic_polarised_alike_pm_per_V": 0.18, "light_polarised_for_that_d": "at θ = 58° from z and φ = 0° from x", "d_pm_per_V": {"d31": 0.17, "d32": -0.14, "d33": -0.08}, "refractive_indices_for_light_polarised": {"along a": 1.542, "along b": 1.543, "along c": 1.56}, "miller_ratio_pm_per_V": 0.049}, "structure": {"cell": {"a": 17.916, "b": 19.001, "c": 6.565}, "sites": [["Cs", "16b", 0.0447, 0.1932, 0], ["Al", "16b", 0.0442, 0.0892, 0.494], ["Si", "8a", 0, 0, 0.8777], ["Si", "16b", 0.0965, 0.4608, 0.7532], ["O", "16b", 0.0455, 0.0564, 0.7432], ["O", "16b", 0.0471, 0.4132, 0.9041], ["O", "16b", 0.0595, 0.4579, 0.5229], ["O", "16b", 0.0702, 0.1781, 0.4876], ["O", "16b", 0.1027, 0.0414, 0.3305]], "relaxed_in": "r²SCAN", "starting_structure": "a calculated one from the Materials Project"}, "ground_state": {"method": "r²SCAN", "program": "dft", "energy_above_hull_meV_per_atom": 13, "magnetic_order": "none"}, "run_times": {"this_property": ["r²SCAN DFPT Raman tensors and χ⁽²⁾ with their ground state (34 atoms, 3×3×3 k-mesh, further k-points of its own for the field's response): 65 s on 16 vCPUs (AMD EPYC)."]}}